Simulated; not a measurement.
{"formula": "Ca3Au4Sn", "space_group": "R-3m", "property": "Mössbauer parameters", "of": {"nucleus": "119Sn"}, "method": {"name": "r²SCAN", "program": "dft", "known_error": "In our tests its isomer shifts missed 27 measured ones by 0.12 mm/s on average, and its splittings were typically a quarter off, and too large for tin(II)."}, "notes": ["The parameters are for atoms at rest. Velocities are for the γ ray of 23.87 keV. The splitting has the sign of eQVzz, for the excited level's tabulated quadrupole moment Q of −132 mb (Stone, IAEA, INDC(NDS)-0833, 2021).", "The isomer shift is against CaSnO₃ or SnO₂, from the density at the nucleus by a straight line that is fitted to the measured shifts of 27 sites. How well it ranks similar crystals hasn't been tested.", "Spin–orbit coupling is left out, which can move the gradients at and beside Au and Sn. In our tests it moved some heavy elements' by next to nothing, and Bi's in Bi₂Se₃ by over half."], "values": {"sites": {"Sn": {"isomer_shift_mm_per_s": 2.27, "quadrupole_splitting_mm_per_s": -0.25, "Vzz_1e21_V_per_m2": 3.07, "asymmetry": 0, "Vzz_axis": "along c (towards a neighbouring Au)"}}}, "structure": {"cell": {"a": 5.027, "c": 24.759}, "sites": [["Ca", "3a", 0, 0, 0], ["Ca", "6c", 0, 0, 0.2446], ["Au", "6c", 0, 0, 0.1214], ["Au", "6c", 0, 0, 0.3736], ["Sn", "3b", 0, 0, 0.5]], "relaxed_in": "r²SCAN", "starting_structure": "a calculated one from the Alexandria database"}, "ground_state": {"method": "r²SCAN", "program": "dft", "energy_above_hull_meV_per_atom": 85, "magnetic_order": "none"}, "notes_on_the_results": {"notes": ["By Löwdin's projections, Sn's valence shell holds 1.63 s and 3.07 p electrons, of which the p orbital along the axis of Vzz holds 1.00 electrons, and the two across it 1.04 each on average. These counts move charge from anions to cations, so they compare only between sites with like neighbours, and to about 0.03 electron. In our tests an imbalance of under 0.2 electron followed the gradient poorly. In a few test crystals an s electron was worth about +3.6 mm/s of shift, and a p electron −0.4."]}, "run_times": {"this_property": ["r²SCAN single point with electric field gradients, 2 runs (8 atoms): 10 s (1,323 k-points) and 14 s (2,048 k-points) on 16 vCPUs (AMD EPYC).", "r²SCAN single point (8 atoms, 500 k-points): 20 s on 4 vCPUs (AMD EPYC).", "Together these used 7.7 vCPU-minutes."]}}